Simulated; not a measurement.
{"property": "XPS core-level shifts at a defect", "host": "4H-SiC", "formula": "SiC", "space_group": "P6_3mc", "defect": "Ge on a site of Si next to a vacancy of C", "symbol": "Ge_Si–v_C(-2)", "charge": -2, "series": ["Core-level shifts of Ge in 4H-SiC", "Core-level shifts of the host's atoms around a guest on a site of Si next to a vacancy of C in 4H-SiC"], "method": "Every value is calculated by DFT, and not measured, in the plane-wave PAW program VASP 6.6.1. The cell has 160 sites, on a lattice from r²SCAN in our DFT code, with one mean-value k-point, a cutoff of 410 eV, a finer grid for the density than usual and the PAW files C, Ge_d_GW and Si_GW. The start is the lowest state of this charge in an earlier search of many sites, shapes and spins, in r²SCAN and HSE06. Its relaxation is in the meta-GGA r²SCAN, as a closed shell. That state's bonds, charges and core levels are used to choose at most three atoms, within 5.5 Å of the defect. On that structure, r²SCAN, the screened hybrid HSE06 and the GGA PBEsol give each one's binding energy as the difference of two total energies (ΔSCF), without and with a whole core hole. Its electron leaves the cell, the valence electrons relax, and the atoms and the other core electrons are held. The hole has no spin, and there is no spin–orbit coupling. Such an energy holds a constant of the PAW file, so only its shift is given, from a reference in the same supercell. Our own code aligns each cell with the perfect one by its far atoms' core levels, and takes out the potential of a charged defect's images, as Kumagai and Oba's point charges (Phys. Rev. B 89, 195205) in the crystal's calculated static permittivity. Bader charges are from critic2, with the smooth valence density summed in the whole density's basins, so they can differ from all-electron ones. The warm-ups start from neutral atoms' density, which in a charged cell draws a harmless warning from VASP's mixer (BRMIX).", "definitions": "A positive shift is to a higher binding energy. It's that between two peaks of one sample, with one Fermi level, in the limit of few defects. A defect that moves the Fermi level also moves all the peaks together, which isn't counted. A charged defect's own potential is counted, with no screening by free carriers or by a nearby defect of the other sign. The initial-state part is from the Kohn–Sham core level in the ground state, and the screening part is the rest, which is negative where the electrons screen the hole better than at the reference. The final state is the one that an SCF with a closed shell reached, and there are no satellites, widths or intensities. Few atoms lie beside a dilute defect, so a shift doesn't show that its peak could be seen. A small v is a vacancy.", "lab_check": "This method missed its lab check, whose mark was a mean miss of 25%. On 36 shifts of a host's atom with one or two known bonds changed, r²SCAN's mean miss was 0.63 eV, or 56% of the measured shifts' mean size (59% in HSE06 and 52% in PBEsol). Of the 34 that were measured at 0.3 eV or more, it gave 33 the right sign and 1 almost no shift, but it gave the smaller shift of Si–H in silicon the wrong sign. All are lines of O, C, Si, Ge or As, so no metal's line was checked, and none was measured at a lone defect in a bulk crystal. They are of the same bond at a surface, at an interface or in a film, where its strain, screening and charge differ. Our shift was too large in 13 of the 14 where our defect was charged (mostly O–H), and too small in 15 of the 22 where it was neutral. On 6 shifts between two forms of a guest, mostly in heavily doped or implanted samples, r²SCAN's mean miss was 2.55 eV (89%), with every sign right. Most of that miss is from two shifts in SiO₂ between forms of opposite charge, which it made about 2.5 times too large.", "known_error": "In our tests in r²SCAN, a cell about twice as large moved 35 shifts at 16 charged defects by a mean 0.02 eV (1.5% of their mean size) and at most 0.08, and 12 shifts at 6 neutral ones by a mean 0.04 eV (6%) and at most 0.15, at a deep defect in silicon. A cutoff of 600 eV with harder PAW files for the light elements moved 20 shifts by a mean 0.01 eV (0.7%). Like atoms' core levels in the perfect cells differ by up to 0.04 eV, and mostly by under 0.01, so a shift of under 0.1 eV means little. Searching 61 defects again, with three times the random moves, found a lower state at 7 of their 183 stable charges (4%).", "notes": ["In our tests on a few gas molecules, the frozen core of this PAW file for Si made Si 2p shifts about 10% larger than all-electron ΔSCF's in PySCF with bonds to F or Cl, and about 20% with bonds to O."], "lines": [{"line": "Ge 2p", "atom": "Ge1", "which": "the defect's own Ge", "neighbours_in_r²SCAN": "3 C at 2.00 to 2.04 Å and 1 Si at 2.55 Å", "Bader_charge_in_r²SCAN_e": 0.74, "against": "the line of Ge_Si(0) in the same crystal", "shift_eV": {"r²SCAN": -1.78, "HSE06": -1.78, "PBEsol": -1.68}, "agreement_between_methods": "The three methods agree on the sign. They span 0.10 eV, or 6% of their mean size.", "parts_in_r²SCAN_eV": {"initial_state": -1.52, "screening": -0.26}, "alignment_and_images_included_in_r²SCAN_eV": -0.71, "reference_sites_in_r²SCAN": [{"neighbours": "4 C at 1.96 Å", "Bader_charge_e": 1.49}]}, {"line": "Si 2p", "atom": "Si2", "which": "the Si whose bonds the defect changes most, or one of several such, which is on or near a site of its own, 1.3 Å from the nearest part of the defect", "neighbours_in_r²SCAN": "3 C at 2.05 to 2.14 Å, 2 Si at 2.47 Å and 1 Ge at 2.55 Å", "Bader_charge_in_r²SCAN_e": 1.83, "against": "the line of Si on the same kind of site in the perfect crystal", "shift_eV": {"r²SCAN": -1.31, "HSE06": -1.2, "PBEsol": -1.2}, "shift_from_the_mean_line_of_all_its_sites_eV": {"r²SCAN": -1.29, "HSE06": -1.19, "PBEsol": -1.17}, "agreement_between_methods": "The three methods agree on the sign. They span 0.11 eV, or 9% of their mean size.", "parts_in_r²SCAN_eV": {"initial_state": -0.77, "screening": -0.54}, "alignment_and_images_included_in_r²SCAN_eV": -0.72, "reference_sites_in_r²SCAN": [{"share": 0.5, "neighbours": "4 C at 1.88 to 1.89 Å", "Bader_charge_e": 2.77, "shift_from_the_mean_eV": -0.02}, {"is_this_atom's": true, "share": 0.5, "neighbours": "4 C at 1.89 to 1.90 Å", "Bader_charge_e": 2.76, "shift_from_the_mean_eV": 0.02}]}, {"line": "C 1s", "atom": "C7", "which": "the C whose bonds the defect changes most, or one of several such, which is on or near a site of its own, 2.0 Å from the nearest part of the defect", "neighbours_in_r²SCAN": "3 Si at 1.86 to 1.88 Å and 1 Ge at 2.04 Å", "Bader_charge_in_r²SCAN_e": -2.47, "against": "the line of C on the same kind of site in the perfect crystal", "shift_eV": {"r²SCAN": -0.78, "HSE06": -0.78, "PBEsol": -0.75}, "shift_from_the_mean_line_of_all_its_sites_eV": {"r²SCAN": -0.75, "HSE06": -0.75, "PBEsol": -0.72}, "agreement_between_methods": "The three methods agree on the sign. They span 0.03 eV, or 4% of their mean size.", "parts_in_r²SCAN_eV": {"initial_state": -0.55, "screening": -0.23}, "alignment_and_images_included_in_r²SCAN_eV": -0.7, "reference_sites_in_r²SCAN": [{"share": 0.5, "neighbours": "4 Si at 1.88 to 1.90 Å", "Bader_charge_e": -2.77, "shift_from_the_mean_eV": -0.03}, {"is_this_atom's": true, "share": 0.5, "neighbours": "4 Si at 1.89 Å", "Bader_charge_e": -2.77, "shift_from_the_mean_eV": 0.03}]}], "structure_in_r²SCAN": {"shape": "One Ge lies on a 4-fold site of Si, with 3 C at 2.00 to 2.04 Å and 1 Si at 2.55 Å. A 4-fold site of C is empty, 1.80 Å from the Ge. Of the host's other atoms, these have drawn together: Si–Si from 3.08 to 2.47 Å and Si–Si from 3.08 to 2.47 Å. The empty site of C is of kind 2 of 2, which has 4 Si at 1.89 Å in the perfect crystal. The site of Si that holds Ge is of kind 2 of 2, which has 4 C at 1.89 to 1.90 Å in the perfect crystal.", "largest_force_eV_per_Å": 0.02, "triplet_above_the_closed_shell_at_this_structure_and_k_point_eV": 1.29, "nearest_and_most_shifted_atoms": {"columns": "atom, x, y and z (Å from the defect's middle), Bader charge (e), and initial-state shift (eV; C 1s, Ge 2p and Si 2p) from its own site in the perfect crystal, or for one of the defect's own atoms from its reference", "rows": ["Ge1 0.049 0.834 0.329 +0.74 -1.52", "Si2 0.989 -1.520 0.066 +1.83 -0.77", "Si3 0.103 -0.925 -2.164 +1.71 -1.28", "Si4 -1.446 -1.822 0.373 +1.68 -1.32", "C5 1.575 1.932 -0.357 -2.52 -0.95", "C6 -0.058 0.985 2.325 -2.52 -0.91", "C7 -1.600 1.845 -0.330 -2.47 -0.55", "Si8 3.027 0.962 0.279 +2.77 -0.93", "C9 -3.036 -0.860 -0.307 -2.72 -0.44", "C10 -1.514 0.014 -2.790 -2.71 -0.42", "C11 2.949 -0.790 -0.351 -2.67 -0.99", "C12 1.416 -1.679 2.155 -2.66 -0.98", "Si13 -0.069 -0.821 2.854 +2.77 -0.95", "C14 1.425 -3.476 -0.359 -2.71 -0.98", "Si15 1.483 1.850 2.842 +2.78 -0.73", "Si16 1.514 1.842 -2.223 +2.78 -0.72", "C17 -1.627 -3.581 -0.332 -2.80 -0.93"]}, "references": {"Ge_Si(0)": "One Ge lies on a 4-fold site of Si, with 4 C at 1.96 Å. The site of Si that holds Ge is of kind 2 of 2, which has 4 C at 1.89 to 1.90 Å in the perfect crystal."}, "primitive_cell_Å": ["3.0779 0.0000 0.0000", "-1.5390 2.6655 0.0000", "0.0000 0.0000 10.0772"], "supercell_matrix": [[0, 4, 0], [2, -1, -1], [-5, -2, 0]], "nearest_image_Å": 12.3}, "run_times": ["r²SCAN relaxation in VASP, with core levels and a triplet's single point, 2 runs (159 to 160 atoms): 444 to 457 s each on 16 vCPUs (AMD EPYC, Intel Xeon).", "r²SCAN relaxation of the perfect cell in VASP, with core levels (160 atoms): 178 s on 16 vCPUs (AMD EPYC).", "r²SCAN single point in VASP, and its Bader charges in critic2, 3 runs (159 to 160 atoms): 330 to 429 s each on 16 vCPUs (AMD EPYC).", "r²SCAN single points without a core hole and with each, in VASP, from a semilocal warm-up, 4 runs (159 to 160 atoms): 279 to 726 s each on 16 vCPUs (AMD EPYC, Intel Xeon).", "HSE06 single point without a core hole, in VASP, from a semilocal warm-up, 3 runs (159 to 160 atoms): 427 to 517 s each on 16 vCPUs (AMD EPYC, Intel Xeon).", "HSE06 single point with a core hole, in VASP, from a semilocal warm-up, 8 runs (159 to 160 atoms): 405 to 816 s each on 16 vCPUs (AMD EPYC, Intel Xeon).", "PBEsol single points without a core hole and with each, in VASP, from a semilocal warm-up, 4 runs (159 to 160 atoms): 99 to 497 s each on 16 vCPUs (AMD EPYC, Intel Xeon).", "PBEsol single point without a core hole, in VASP, from a semilocal warm-up (160 atoms): 79 s on 16 vCPUs (AMD EPYC)."]}